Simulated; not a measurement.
{"formula": "ZnSnSi2O6", "space_group": "C2/c", "property": "relaxed structure and formation energy", "method": {"name": "r²SCAN", "program": "dft", "known_error": "On oxides and halides in our tests, it missed measured formation enthalpies by 0.07 eV per atom and volumes by 1% on average. Its competing phases and elements may have used any of our builds. Put on one zero, their energies agreed within 0.13 meV per atom in nine of ten, but about one magnetic run in fifty ended in another state."}, "notes": ["The values with spin–orbit coupling rest on a further run, with no atom moved. All the others leave it out.", "The hull is built from a list of measured and predicted phases of these elements, in the same method. Most of those were relaxed by a learned potential and then loosely by DFT, which in a few left the potential's cell as it was.", "A label such as O1 counts that element's sites, in the structure's order.", "The formation energy is relative to hcp Zn, grey Sn, diamond Si and O₂ molecules.", "The gap in r²SCAN is typically 20 to 30% too narrow, by our tests."], "caution": "Some of these results are doubtful; see the notes after them.", "structure": {"cell": {"a": 10.815, "b": 9.629, "c": 5.437, "beta": 110.2}, "sites": [["Zn", "4e", 0, 0.2132, 0.25], ["Sn", "4e", 0, 0.6498, 0.25], ["Si", "8f", 0.2285, 0.0945, 0.7192], ["O", "8f", 0.0905, 0.1812, 0.6179], ["O", "8f", 0.1441, 0.3071, 0.167], ["O", "8f", 0.2277, -0.0084, 0.9586]], "relaxed_in": "r²SCAN", "before_relaxation": {"source": "a calculated one from the Materials Project", "space_group": "C2/c", "cell": {"a": 10.79, "b": 9.979, "c": 5.53, "beta": 110.62}, "sites": [["Zn", "4e", 0, 0.2461, 0.25], ["Sn", "4e", 0, 0.632, 0.25], ["Si", "8f", 0.2075, 0.0895, 0.713], ["O", "8f", 0.0892, 0.2022, 0.6121], ["O", "8f", 0.1468, 0.3421, 0.1759], ["O", "8f", 0.1863, 0.0036, 0.9525]]}}, "values": {"formation_energy_eV_per_atom": -2.346, "energy_above_hull_meV_per_atom": 86, "cohesive_energy_eV_per_atom": 5.46, "band_gap_eV": 3.61, "gap_is_direct": false, "least_direct_gap_eV": 3.69, "density_g_per_cm3": 4.2, "volume_Å3_per_atom": 13.28, "magnetic_order": "none", "formation_energy_with_spin_orbit_eV_per_atom": -2.343, "band_gap_with_spin_orbit_eV": 3.59, "least_direct_gap_with_spin_orbit_eV": 3.67, "dimensions_of_bonding": 3, "is_polar": false, "nearest_neighbours_Å": {"Si–O": 1.61, "Zn–O": 1.92, "Sn–O": 2.15}, "neighbours": {"Zn": "4 O (2 at 1.92 and 2 at 1.98 Å) [ZnO₄, with angles of 90, 99, 126 and 162°]", "Sn": "4 O (2 at 2.15 and 2 at 2.30 Å) [SnO₄, all to one side, with angles of 76, 81, 88 and 159°]", "Si": "4 O (1 at 1.61, 1 at 1.63 and 2 at 1.64 Å) [SiO₄ tetrahedron, angles 104 to 113°]", "O1": "1 Si at 1.63 Å, 1 Zn at 1.92 Å and 1 Sn at 2.15 Å", "O2": "1 Si at 1.61 Å, 1 Zn at 1.98 Å (Si–O–Zn 145°) and 1 Sn at 2.30 Å", "O3": "2 Si at 1.64 Å (173° apart)"}, "shortest_distances_of_other_pairs_Å": {"Zn–Sn": 3.02, "Zn–Si": 3.09, "Si–Si": 3.27, "Sn–Si": 3.37, "Sn–Sn": 3.96}, "lowest_mixture_of_other_formulas": [{"formula": "SiO2", "space_group": "P3_221", "share_of_atoms": 0.45, "formation_energy_eV_per_atom": -3.021, "structure_is_from": "the Materials Project"}, {"formula": "Zn2SiO4", "space_group": "R-3", "share_of_atoms": 0.35, "formation_energy_eV_per_atom": -2.263, "structure_is_from": "the Materials Project"}, {"formula": "SnO2", "space_group": "P4_2/mnm", "share_of_atoms": 0.15, "formation_energy_eV_per_atom": -1.869, "structure_is_from": "the Materials Project"}, {"formula": "Sn", "share_of_atoms": 0.05}], "energy_above_that_mixture_meV_per_atom": 86}, "notes_on_the_results": {"notes": ["DFT reaches this structure both by itself and after a learned potential has taken the relaxation's first steps. No distortion of lower symmetry was looked for, except any that an order of spins or orbitals brings, so the crystal may be unstable against one.", "The crystal's relaxation moved far from the starting structure.", "Through its 4 O, Zn shares edges with 2 Sn, and corners with 4 Si. Through its 4 O, Sn shares edges with 2 Zn, and corners with 4 Si. Through its 4 O, Si shares corners with 2 Zn, 2 Sn and 2 Si (Si–O–Si 173°).", "Another structure of this formula, one from the Materials Project in space group Pbca, lies 13 meV per atom above the crystal.", "No moments survive from a start with parallel spins.", "The band gap is indirect, from Γ to a point near k = (0.75, 0, −0.04). The least direct gap lies at a point near k = (0.74, 0, −0.03). Here k is in the reciprocal axes of the conventional cell."]}, "run_times": {"relaxation_and_ground_state": ["The learned potential PET-MAD, first guess at the structure, which DFT may not use (20 atoms): 17 s on 4 vCPUs (AMD EPYC).", "r²SCAN single point, 3 runs (20 atoms): from 9 s (24 k-points) to 16 s (36 k-points, spin-polarised) on 4 vCPUs (AMD EPYC), summing to 38 s.", "r²SCAN single point (20 atoms, 144 k-points): 11 s on 16 vCPUs (AMD EPYC).", "r²SCAN relaxation, 2 runs (20 atoms, 7 steps): 8 s (24 k-points) and 10 s (40 k-points) on 16 vCPUs (AMD EPYC).", "r²SCAN single point with band energies, 4 runs (20 atoms, 40 k-points): from 8 s to 9 s (both of those: bands at 34 k-points) on 16 vCPUs, summing to 35 s.", "r²SCAN+SOC single point with band energies (20 atoms, 24 k-points, bands at 13 k-points): 10 s on 16 vCPUs (AMD EPYC).", "Together these used 23 vCPU-minutes."]}}